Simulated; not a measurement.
{"formula": "HfF4", "space_group": "P2_1/c", "property": "spin–orbit splittings at the band edges", "method": {"name": "r²SCAN with spin–orbit coupling", "program": "dft", "known_error": "In our tests on 11 semiconductors with no atom heavier than tellurium, r²SCAN's split-off energies were typically 5% under the measured ones (in Carrier and Wei, arXiv:cond-mat/0403409), while its gaps are usually too narrow, and its spin splittings have had only one test against measurement (Sakano et al., arXiv:1205.3005)."}, "notes": ["The bands, and so the gap, were made self-consistent with spin–orbit coupling, with no atom moved.", "The crystal has an inversion, which with time reversal keeps every level twofold, so no band's spins are split.", "Coordinates of k are in the reciprocal axes of the conventional cell.", "The remaining notes are on the crystal's structure and ground state.", "The gap of a halide in r²SCAN is typically 25 to 35% too narrow, by our tests."], "values": {"r²SCAN_gap_without_the_coupling_eV": 7.12, "r²SCAN_gap_with_the_coupling_eV": 7.07, "valence_top_at": "zone-boundary point k = (0, 0.5, 0.5)", "conduction_bottom_at": "Γ", "valence_spin_splitting_meV": 0, "valence_spin_splitting_coefficient_α_eV_Å": 0, "conduction_spin_splitting_meV": 0, "conduction_spin_splitting_coefficient_α_eV_Å": 0}, "structure": {"cell": {"a": 5.556, "b": 5.564, "c": 7.927, "beta": 105.87}, "sites": [["Hf", "4e", 0.2117, 0.1664, 0.1704], ["F", "4e", 0.0056, 0.0396, 0.7086], ["F", "4e", 0.1415, 0.6578, 0.5212], ["F", "4e", 0.313, 0.2397, 0.452], ["F", "4e", 0.4823, 0.0432, 0.7348]], "relaxed_in": "r²SCAN", "starting_structure": "a guess, made by putting other elements into another crystal's structure, and relaxing or resizing it with learned potentials"}, "ground_state": {"method": "r²SCAN", "program": "dft", "energy_above_hull_meV_per_atom": 0, "magnetic_order": "none"}, "notes_on_the_results": {"notes": ["Without the coupling, neither edge is a threefold level that lies clear of the other bands, so no split-off energy is given."]}, "run_times": {"this_property": ["r²SCAN+SOC single point with band energies (20 atoms, 40 k-points, with a search for the band edges over many further k-points): 19 s on 16 vCPUs (AMD EPYC)."]}}